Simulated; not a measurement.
{"formula": "AgZn2GaTe4", "space_group": "I-42m", "property": "relaxed structure and formation energy", "method": {"name": "r²SCAN+rVV10", "program": "dft", "known_error": "On compounds with a large volume per atom in our tests, it missed measured formation enthalpies by 0.06 eV per atom and volumes by 1.7% on average. Its competing phases and elements may have used any of our builds. Put on one zero, their energies agreed within 0.13 meV per atom in nine of ten, but about one magnetic run in fifty ended in another state."}, "notes": ["A learned potential took the relaxation's first steps, and DFT finished it. No distortion of lower symmetry was looked for, except any that an order of spins or orbitals brings, so the crystal may be unstable against one.", "The values with spin–orbit coupling rest on a further run, with no atom moved. All the others leave it out.", "The hull is built from a list of measured and predicted phases of these elements, in the same method. Most of those were relaxed by a learned potential and then loosely by DFT, which in a few left the potential's cell as it was.", "In our tests the cohesive energies of 22 transition metals missed by 0.4 eV per atom on average, and a compound carries its elements' errors in proportion.", "The formation energy is relative to fcc Ag, hcp Zn, α-Ga and trigonal Te.", "Our list of phases has no other structure of this formula, so none was compared.", "r²SCAN+rVV10 puts Cu's and Ag's filled d levels too high, so such a compound's gap is typically 0.6 to 1.1 eV too narrow, and can close.", "With spin–orbit coupling a gap in r²SCAN+rVV10 is usually too narrow, so it needn't be nearer the real one than the gap without."], "structure": {"cell": {"a": 6.201, "c": 12.104}, "sites": [["Ag", "2a", 0, 0, 0], ["Zn", "4d", 0, 0.5, 0.25], ["Ga", "2b", 0, 0, 0.5], ["Te", "8i", 0.2411, 0.2411, 0.3717]], "relaxed_in": "r²SCAN+rVV10", "before_relaxation": {"source": "a guess, made by putting other elements into a structure that a learned potential had relaxed, and scaling its cell", "space_group": "I-42m", "cell": {"a": 6.251, "c": 12.372}, "sites": [["Ag", "2a", 0, 0, 0], ["Zn", "4d", 0, 0.5, 0.25], ["Ga", "2b", 0, 0, 0.5], ["Te", "8i", 0.2404, 0.2404, 0.3725]]}}, "values": {"formation_energy_eV_per_atom": -0.413, "energy_above_hull_meV_per_atom": 5, "cohesive_energy_eV_per_atom": 2.86, "band_gap_eV": 1.26, "gap_is_direct": true, "least_direct_gap_eV": 1.26, "density_g_per_cm3": 5.84, "volume_Å3_per_atom": 29.09, "magnetic_order": "none", "formation_energy_with_spin_orbit_eV_per_atom": -0.404, "band_gap_with_spin_orbit_eV": 1.03, "least_direct_gap_with_spin_orbit_eV": 1.03, "dimensions_of_bonding": 3, "is_polar": false, "nearest_neighbours_Å": {"Ga–Te": 2.62, "Zn–Te": 2.64, "Ag–Te": 2.75}, "neighbours": {"Ag": "4 Te at 2.75 Å [AgTe₄ tetrahedron]", "Zn": "4 Te at 2.64 Å [ZnTe₄ tetrahedron]", "Ga": "4 Te at 2.62 Å [GaTe₄ tetrahedron]", "Te": "1 Ga at 2.62 Å, 2 Zn at 2.64 Å and 1 Ag at 2.75 Å"}, "lowest_mixture_of_other_formulas": [{"formula": "ZnTe", "space_group": "F-43m", "share_of_atoms": 0.5, "formation_energy_eV_per_atom": -0.534, "structure_is_from": "the Materials Project"}, {"formula": "AgGaTe2", "space_group": "I-42d", "share_of_atoms": 0.5, "formation_energy_eV_per_atom": -0.301, "structure_is_from": "the Materials Project"}], "energy_above_that_mixture_meV_per_atom": 5}, "notes_on_the_results": {"notes": ["Through its 4 Te, Ag shares corners with 8 Zn and 4 Ga. Through its 4 Te, Zn shares corners with 4 Ag, 4 Zn (Zn–Te–Zn 112°) and 4 Ga. Through its 4 Te, Ga shares corners with 4 Ag and 8 Zn.", "No moments survive from a start with parallel spins.", "The band gap is direct, at Γ."]}, "run_times": {"relaxation_and_ground_state": ["The learned potential PET-MAD, first guess at the structure, which DFT may not use (8 atoms): 10 s on 4 vCPUs (AMD EPYC).", "r²SCAN+rVV10 single point, 3 runs (8 atoms): from 7 s (32 k-points) to 12 s (200 k-points) on 4 vCPUs (AMD EPYC), summing to 29 s.", "r²SCAN+rVV10 relaxation (8 atoms, 36 k-points, 5 steps): 10 s on 4 vCPUs (AMD EPYC).", "r²SCAN+rVV10 single point with band energies, 2 runs (8 atoms, 36 k-points): 6 s (bands at 3 k-points) and 14 s (bands at 49 k-points) on 4 vCPUs (AMD EPYC).", "r²SCAN+rVV10+SOC single point with band energies, 2 runs (8 atoms, 32 k-points): 9 s (with a search for the band edges over many further k-points) and 11 s (bands at 8 k-points) on 16 vCPUs.", "Together these used 9.9 vCPU-minutes."]}}